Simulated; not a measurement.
{"formula": "CsRbBrCl", "space_group": "F-43m", "property": "refractive index and optical absorption", "method": {"name": "r²SCAN+rVV10 by independent particles, moved to HSE06's gap, without excitons, local fields, phonons or spin–orbit coupling", "program": "dft", "known_error": "In our tests on 54 crystals with direct gaps over 1.2 eV, it missed the refractive index measured below the gap by 3% on average, while Abbe numbers were about a quarter too high, and absorption near the edge was often only half the measured."}, "notes": ["The onsets rest on HSE06's gap, which is too narrow in such halides, and leave out excitons, which lower a real edge and so take back part of that error. In our tests on five, that gap lay from 1.5 eV under the measured edge of absorption to 0.3 above it.", "The remaining notes are on the crystal's structure and ground state.", "The gap of a halide in r²SCAN+rVV10 is typically 25 to 35% too narrow, by our tests."], "caution": "Some of these results are doubtful; see the notes after them.", "structure": {"cell": {"a": 8.188}, "sites": [["Cs", "4a", 0, 0, 0], ["Rb", "4b", 0.5, 0.5, 0.5], ["Br", "4c", 0.25, 0.25, 0.25], ["Cl", "4d", 0.75, 0.75, 0.75]], "relaxed_in": "r²SCAN+rVV10", "starting_structure": "a calculated one from the Alexandria database"}, "values": {"refractive_index_at_long_wavelengths": 1.7, "electronic_permittivity": 2.88, "refractive_index_at_589_nm": 1.72, "abbe_number": 43, "onset_of_direct_absorption_at_1_per_μm_eV": 6.08, "onset_above_band_gap_eV": 0.04, "onset_of_direct_absorption_at_10_per_μm_eV": 6.65, "direct_absorption_at_589_nm_per_μm": 0, "efficiency_of_an_ideal_solar_cell_0.5_μm_thick_by_direct_absorption_percent": 0.0}, "ground_state": {"method": "r²SCAN+rVV10", "program": "dft", "energy_above_hull_meV_per_atom": 24, "magnetic_order": "none"}, "notes_on_the_results": {"notes": ["Every transition is moved up by 0.56 eV, which makes the least direct gap 6.07 eV, as in HSE06. The band gap in HSE06 is 6.04 eV, and without phonons nothing is absorbed between the two.", "The transition across r²SCAN+rVV10's least direct gap, at Γ, is allowed: its Kane energy 2|p|²/m is 8.67 eV, as a mean over polarisations. That is summed over the 3 transitions within about 0.03 eV of the lowest.", "Up to 13 eV, the mean ε₂, smoothed by 0.1 eV, has peaks of 4.9 at 8.4 eV and 4.5 at 10.2 eV.", "Spin–orbit coupling, which is left out, narrows the band gap by 0.09 eV, and may move the onsets by as much."]}, "run_times": {"this_property": ["HSE06 single point (4 atoms, 4×4×4 k-mesh): 6 s on 16 vCPUs (Intel Xeon).", "r²SCAN+rVV10 single point with independent-particle optics (4 atoms, 5×5×5 k-mesh, 43 bands, k·p interpolation between the k-points): 17 s on 4 vCPUs (Intel Xeon).", "r²SCAN+rVV10 single point with independent-particle optics (4 atoms, 5×5×5 k-mesh, 1 k-point for the optics, 15 empty bands): 9 s on 4 vCPUs (Intel Xeon).", "Together these used 3.3 vCPU-minutes."]}}